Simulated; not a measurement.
{"subject": "A step of wet etching: the Ge–H bond of GeH(GeH₃)₂–H, attacked in water by OH⁻, with 1 further water molecule", "context": "The cluster is a free molecule that stands for one site of germanium, with no lattice to hold it. The etchant is met in TMAH, KOH and ammonia baths. Clusters and etchants are crossed systematically, so this needn't be a workable etch, and one step's rate isn't a film's etch rate.", "cluster_smiles": "[GeH3][GeH:1]([GeH3])[H:2]", "etchant_smiles": "[OH-:3]", "numbered_atoms": "1 is the centre, 2 leaves it, and 3 or an atom like it attacks. Protons on N, O, S and halogens are free to move, so the names are of the starting forms.", "total_charge": -1, "method": {"search": "A learned potential (OrbMol-v2), with a correction for the solvent that we fitted to DFT, searched at random for the complexes, intermediates and saddles, with protons passing directly or by way of the other molecules. It kept only paths on which the named etchant breaks the named bond, though a water may bind the centre too, and which leave the cluster's other bonds whole. So an attack by another of the molecules, on another bond or on a capping group may be faster. Most of that search ran on a quicker network that we taught to copy the potential, which then refined the lowest. All structures are closed shells, so no path by way of radicals, or of the solid's own electrons and holes, was searched.", "structures_and_vibrations": "B3LYP-D4 in PySCF, in a C-PCM continuum of water with SMD's radii (but at least 2 Å for metals), then converged the lowest candidates, followed each saddle downhill to both its ends by relaxations in short steps, and gave the vibrations, by differences of its forces. Its basis is def2-SVP on H to F, and def2-TZVP on heavier atoms without the main groups' f functions, with diffuse functions on N, chalcogens and halogens. Every structure, vibration and energy here is from DFT or beyond. ", "energies": "Final energies are single points by PySCF, in the def2-TZVPD basis with density fitting, in SMD's continuum of water at 25 °C, with SMD18's radii for Br and I and at least 2 Å for each metal. Elements past Kr have def2's scalar-relativistic core potentials, and there is no other relativity, no spin–orbit coupling and no counterpoise correction. The second continuum is C-PCM, with 1.2 times the van der Waals radii (1.32 Å for H, and at least 2.4 Å for metals) and no surface tensions. The values in a vacuum are on the same structures. There most ions with two or more negative charges don't bind their last electrons, which only the basis holds in. CCSD(T) is a composite estimate of its basis limit in a vacuum, with ωB97M-V's solvation energy added: Hartree–Fock in quadruple zeta, MP2's correlation extrapolated from triple and quadruple zeta (both by PySCF), and Psi4's DLPNO-CCSD(T) less its local MP2 in triple zeta, with its normal cut-offs, but for a tight one on pairs and looser ones on triples. The bases are jun-cc-pV(n+d)Z for H, B to F and Al to Cl, cc-pwCVnZ for the d block, and aug-cc-pwCVnZ less its highest diffuse shell for the heavier p block, with core potentials from Cu on. The d block's outer cores and the heavier p block's d shells are correlated, and other cores are frozen. On 14 small reactions of ours, the local approximation was 0.014 eV (0.6% of their mean size) from canonical CCSD(T) on average, and at most 0.04 eV (3%), and bound every complex a little too weakly.", "charges_and_bond_orders": "Charges, Wiberg's bond orders (both in intrinsic atomic orbitals) and frontier levels are ωB97M-V's in SMD. Atoms are numbered by their lines in that point's own structure, and angles are in degrees.", "free_energies": "A free energy adds to each method's energy the zero-point and thermal terms of a rigid rotor and harmonic oscillator, with Grimme's free-rotor entropy for soft modes, at 1 mol/L. Each state is the lowest arrangement that was found for it, with no symmetry number or entropy of conformers, so values are for one bond. Changes of conformer and of hydrogen bonds, the moves of protons away from an intermediate's centre or within the reactants' and products' complexes, and a metal's uptake of water are all taken to be fast.", "barriers_and_rates": "The barrier is the largest rise in free energy along the path, from the separate reactants, their complex, or any intermediate that is reached before that rise's top. B3LYP-D4, with estimated thermal terms, judges which minima off the path are so reached. But where such a minimum seemed deep enough to raise the barrier, and its way in lay within about 30 kJ/mol of that top, ωB97M-V at 25 °C settles it for all methods. Every method's barrier is along the path that is lowest by ωB97M-V, which needn't be its own lowest. Rates are Eyring's, with no tunnelling or recrossing. The continuum is that of pure water at 25 °C at every temperature, which is a rough stand-in for a hot or concentrated bath, and its own entropy is counted in the energy. Bringing molecules together costs a gas's entropy here, so a barrier from the separate reactants probably grows too fast with temperature, by roughly 15 kJ/mol in 100 K, and these rates give no reliable activation energy."}, "known_errors": "These calculations missed their check against measurements, in every method. On 31 measured rates of molecules in water, ωB97M-V's barriers are 13 kJ/mol (17%) off on average, which is over a hundredfold in rate. It orders 49 of 53 clearly different pairs of molecules' rates rightly, but its differences are about as far off as the measured ones are large. Against 19 etch rates of Si, Ge and their compounds, each taken as one site's barrier, it's 27 kJ/mol (30%) off, and orders only 16 of 21 clear pairs rightly, so it doesn't predict selectivities. Its 22 activation energies are 30 kJ/mol (51%) too low on average. No molecule tested an oxidation, fluoride's attack on Si, or any bond of Si or Ge but Si–O, and nothing tested HfO₂, ZrO₂, a low-k film or any III–V compound but AlN. For bonds of Ge, ωB97M-V rightly makes SiGe slower than Si in TMAH, but with a barrier 40 kJ/mol (46%) too high. That of Ge in H₂O₂ is 57 (83%) too high, which wrongly makes it slower than Si there, though it really etches far faster. The continuum alone hydrates a small ion too weakly, so with few waters the separate reactants lie too high, by tens of kJ/mol where there are none, and the levels above them are too low. The barrier can still be much higher, with so little water to carry a proton or hydrate the group that leaves. Water's own path also runs in such a bath, so a barrier above water's doesn't mean that this etchant slows the step. In our own tests, three new searches in place of the one, with an earlier and less thorough way of following them up, moved 102 barriers by 4 kJ/mol (6%) on average, 13 of them by over 10, and by at most 26. Converging and vibrating the structures again in a triple-zeta basis on every atom moved 21 smaller cases' barriers by 1.2 kJ/mol (1.4%) on average, and by at most 4. The forces leave out the grid's response. Adding it, on a finer grid, moved 34 structures' free energies by 0.3 kJ/mol on average (0.4% of a typical barrier), and by at most 3.", "separate_reactants": {"about": "The zero of every level is the cluster alone at 1 mol/L, and the etchant together with its waters at 1 mol/L, each in the continuum.", "cluster": {"centre": "Ge2", "centre's_charge": 0.15, "centre's_neighbours": [{"atoms": "Ge2–H7", "group": "H, which leaves", "length_ang": 1.546, "bond_order": 0.97, "charge": -0.08}, {"atoms": "Ge2–Ge1", "group": "GeH₃", "length_ang": 2.437, "bond_order": 0.99, "charge": 0.28, "angle_from_the_leaving_atom": 110}, {"atoms": "Ge2–Ge3", "group": "GeH₃", "length_ang": 2.437, "bond_order": 0.99, "charge": 0.28, "angle_from_the_leaving_atom": 110}, {"atoms": "Ge2–H8", "group": "H", "length_ang": 1.546, "bond_order": 0.97, "charge": -0.08, "angle_from_the_leaving_atom": 107}], "highest_filled_eV": -9.348, "lowest_empty_eV": 1.337}, "etchant_with_its_waters": {"molecules": "OH⁻ + H₂O", "highest_filled_eV": -9.357}}, "mechanism": "direct: no adduct of the new group was found to lie on the path", "lowest_path_found": [{"point": "the reactants' complex", "molecules": "Ge₃H₈ + OH⁻ + H₂O", "free_energy_at_25_C_kJ_per_mol": {"ωB97M-V": 25.4, "PBE0-D3(BJ)": 25.9, "r²SCAN-D4": 24.4, "LC-ωPBE-D3(BJ)": 25.8, "ωB97M-V in C-PCM": 31.3}, "energy_without_thermal_terms_by_ωB97M-V_kJ_per_mol": -15.7, "centre": "Ge2", "centre's_charge": 0.14, "centre's_neighbours": [{"atoms": "Ge2–H4", "group": "H, which leaves", "length_ang": 1.544, "bond_order": 0.96, "charge": -0.08}, {"atoms": "Ge2–Ge1", "group": "GeH₃", "length_ang": 2.435, "bond_order": 1.0, "charge": 0.27, "angle_from_the_leaving_atom": 110}, {"atoms": "Ge2–Ge3", "group": "GeH₃", "length_ang": 2.435, "bond_order": 1.0, "charge": 0.27, "angle_from_the_leaving_atom": 111}, {"atoms": "Ge2–H10", "group": "H", "length_ang": 1.547, "bond_order": 0.96, "charge": -0.08, "angle_from_the_leaving_atom": 107}]}, {"point": "held point 1", "what": "No lower saddle was found for this part, in which Ge2–O5 forms and Ge2–H4 breaks. In its place this is the structure relaxed with Ge2–H4 held apart, from which DFT falls to the bonded side when it's let go.", "force_left_on_that_bond_eV_per_ang": 0.09, "free_energy_at_25_C_kJ_per_mol": {"ωB97M-V": 98.2, "PBE0-D3(BJ)": 101.2, "r²SCAN-D4": 98.1, "LC-ωPBE-D3(BJ)": 104.7, "ωB97M-V in C-PCM": 83.1}, "energy_without_thermal_terms_by_ωB97M-V_kJ_per_mol": 61.7, "centre": "Ge2", "centre's_charge": 0.55, "centre's_neighbours": [{"atoms": "Ge2–H4", "group": "H, which leaves", "length_ang": 3.107, "bond_order": 0.07, "charge": -0.71}, {"atoms": "Ge2–Ge1", "group": "GeH₃", "length_ang": 2.445, "bond_order": 0.96, "charge": 0.25, "angle_from_the_leaving_atom": 76}, {"atoms": "Ge2–Ge3", "group": "GeH₃", "length_ang": 2.444, "bond_order": 0.96, "charge": 0.24, "angle_from_the_leaving_atom": 74}, {"atoms": "Ge2–O5", "group": "OH", "length_ang": 1.858, "bond_order": 0.69, "charge": -0.91, "hydrogen_bonds_accepted": 0, "angle_from_the_leaving_atom": 176}, {"atoms": "Ge2–H10", "group": "H", "length_ang": 1.541, "bond_order": 0.95, "charge": -0.09, "angle_from_the_leaving_atom": 77}]}, {"point": "intermediate 1", "what": "an intermediate with the bond broken and a new group on the centre", "molecules": "Ge₃H₈O + H⁻ + H₂O", "free_energy_at_25_C_kJ_per_mol": {"ωB97M-V": 93.1, "PBE0-D3(BJ)": 89.6, "r²SCAN-D4": 84.9, "LC-ωPBE-D3(BJ)": 98.0, "ωB97M-V in C-PCM": 79.3}, "energy_without_thermal_terms_by_ωB97M-V_kJ_per_mol": 51.7, "centre": "Ge2", "centre's_charge": 0.57, "centre's_neighbours": [{"atoms": "Ge2–H4", "group": "H, which leaves", "length_ang": 3.486, "bond_order": 0, "charge": -0.63}, {"atoms": "Ge2–Ge1", "group": "GeH₃", "length_ang": 2.445, "bond_order": 0.95, "charge": 0.24, "angle_from_the_leaving_atom": 108}, {"atoms": "Ge2–Ge3", "group": "GeH₃", "length_ang": 2.443, "bond_order": 0.96, "charge": 0.24, "angle_from_the_leaving_atom": 73}, {"atoms": "Ge2–O5", "group": "OH", "length_ang": 1.824, "bond_order": 0.77, "charge": -0.93, "hydrogen_bonds_accepted": 0, "angle_from_the_leaving_atom": 42}, {"atoms": "Ge2–H10", "group": "H", "length_ang": 1.548, "bond_order": 0.94, "charge": -0.1, "angle_from_the_leaving_atom": 136}]}, {"point": "saddle 1", "what": "Between the two ends of its descents, H14 moves from O5 to H4.", "unstable_mode_per_cm": "1351i", "that_mode_mostly_changes": ["H4–H14", "O5–H14"], "free_energy_at_25_C_kJ_per_mol": {"ωB97M-V": 99.8, "PBE0-D3(BJ)": 92.4, "r²SCAN-D4": 82.1, "LC-ωPBE-D3(BJ)": 104.6, "ωB97M-V in C-PCM": 87.6}, "energy_without_thermal_terms_by_ωB97M-V_kJ_per_mol": 67.2, "centre": "Ge2", "centre's_charge": 0.58, "centre's_neighbours": [{"atoms": "Ge2–H4", "group": "H₂, which leaves", "length_ang": 3.351, "bond_order": 0, "charge": -0.45}, {"atoms": "Ge2–Ge1", "group": "GeH₃", "length_ang": 2.45, "bond_order": 0.94, "charge": 0.21, "angle_from_the_leaving_atom": 75}, {"atoms": "Ge2–Ge3", "group": "GeH₃", "length_ang": 2.448, "bond_order": 0.94, "charge": 0.22, "angle_from_the_leaving_atom": 112}, {"atoms": "Ge2–O5", "group": "OH", "length_ang": 1.794, "bond_order": 0.85, "charge": -1.01, "hydrogen_bonds_accepted": 1, "angle_from_the_leaving_atom": 39}, {"atoms": "Ge2–H10", "group": "H", "length_ang": 1.555, "bond_order": 0.92, "charge": -0.11, "angle_from_the_leaving_atom": 135}], "other_changing_bonds": [{"atoms": "H4–H14", "length_ang": 1.039, "bond_order": 0.49}, {"atoms": "O5–H14", "length_ang": 1.216, "bond_order": 0.42}]}, {"point": "the products' complex", "molecules": "Ge₃H₇O⁻ + H₂ + H₂O", "free_energy_at_25_C_kJ_per_mol": {"ωB97M-V": 21.5, "PBE0-D3(BJ)": 23.8, "r²SCAN-D4": 10.7, "LC-ωPBE-D3(BJ)": 27.2, "ωB97M-V in C-PCM": 12.1}, "energy_without_thermal_terms_by_ωB97M-V_kJ_per_mol": -1.0, "centre": "Ge2", "centre's_charge": 0.61, "centre's_neighbours": [{"atoms": "Ge2–H4", "group": "H₂, which leaves", "length_ang": 3.632, "bond_order": 0, "charge": -0.0}, {"atoms": "Ge2–Ge1", "group": "GeH₃", "length_ang": 2.457, "bond_order": 0.92, "charge": 0.18}, {"atoms": "Ge2–Ge3", "group": "GeH₃", "length_ang": 2.458, "bond_order": 0.92, "charge": 0.19}, {"atoms": "Ge2–O5", "group": "O", "length_ang": 1.764, "bond_order": 0.95, "charge": -1.12, "hydrogen_bonds_accepted": 1}, {"atoms": "Ge2–H10", "group": "H", "length_ang": 1.563, "bond_order": 0.9, "charge": -0.14}], "imaginary_modes_counted_as_real_per_cm": ["4i"]}], "barrier": {"at_25_C_kJ_per_mol": {"ωB97M-V": 99.8, "PBE0-D3(BJ)": 101.2, "r²SCAN-D4": 98.1, "LC-ωPBE-D3(BJ)": 104.7, "ωB97M-V in C-PCM": 87.6}, "range_over_the_methods_kJ_per_mol": 17.1, "that_range_as_percent_of_ωB97M-V's_barrier": 17, "by_ωB97M-V_it_runs": "from the separate reactants to saddle 1", "its_parts_by_ωB97M-V_kJ_per_mol": {"energy_in_a_vacuum": -26.5, "the_continuum": 93.6, "zero_point_energy": -7.3, "thermal_enthalpy": 1.9, "minus_T_times_entropy": 38.1}, "the_same_rise_by_the_structures'_B3LYP-D4_kJ_per_mol": 102.3}, "rates": [{"celsius": 25, "barrier_by_ωB97M-V_kJ_per_mol": 99.8, "log10_of_the_rate_per_second_with_1_mol_per_L_of_etchant": {"ωB97M-V": -4.7, "PBE0-D3(BJ)": -4.9, "r²SCAN-D4": -4.4, "LC-ωPBE-D3(BJ)": -5.5, "ωB97M-V in C-PCM": -2.6}, "log10_of_the_dilute_rate_constant_from_the_separate_reactants_by_ωB97M-V_L_per_mol_s": -4.7}, {"celsius": 80, "barrier_by_ωB97M-V_kJ_per_mol": 107.4, "log10_of_the_rate_per_second_with_1_mol_per_L_of_etchant": {"ωB97M-V": -3.0, "PBE0-D3(BJ)": -3.2, "r²SCAN-D4": -2.7, "LC-ωPBE-D3(BJ)": -3.7, "ωB97M-V in C-PCM": -1.2}}], "another_path": {"mechanism": "direct: no adduct of the new group was found to lie on the path", "points": ["the reactants' complex", {"point": "saddle 2", "what": "Between the two ends of its descents, Ge2–O5 forms, Ge2–H4 breaks and H16 moves from O6 to H4.", "unstable_mode_per_cm": "887i", "that_mode_mostly_changes": ["O6–H16", "H4–H16"], "free_energy_at_25_C_kJ_per_mol": {"ωB97M-V": 113.1, "PBE0-D3(BJ)": 107.7, "r²SCAN-D4": 98.7, "LC-ωPBE-D3(BJ)": 117.2, "ωB97M-V in C-PCM": 104.1}, "energy_without_thermal_terms_by_ωB97M-V_kJ_per_mol": 81.1, "centre": "Ge2", "centre's_charge": 0.53, "centre's_neighbours": [{"atoms": "Ge2–H4", "group": "H₂, which leaves", "length_ang": 2.362, "bond_order": 0.12, "charge": -0.33}, {"atoms": "Ge2–Ge1", "group": "GeH₃", "length_ang": 2.437, "bond_order": 0.96, "charge": 0.25, "angle_from_the_leaving_atom": 75}, {"atoms": "Ge2–Ge3", "group": "GeH₃", "length_ang": 2.439, "bond_order": 0.96, "charge": 0.25, "angle_from_the_leaving_atom": 78}, {"atoms": "Ge2–O5", "group": "OH", "length_ang": 1.885, "bond_order": 0.64, "charge": -0.93, "hydrogen_bonds_accepted": 0, "angle_from_the_leaving_atom": 176}, {"atoms": "Ge2–H10", "group": "H", "length_ang": 1.54, "bond_order": 0.94, "charge": -0.09, "angle_from_the_leaving_atom": 79}], "other_changing_bonds": [{"atoms": "H4–H16", "length_ang": 0.967, "bond_order": 0.57}, {"atoms": "O6–H16", "length_ang": 1.315, "bond_order": 0.34}]}, "the products' complex"], "barrier_at_25_C_kJ_per_mol": {"ωB97M-V": 113.1, "PBE0-D3(BJ)": 107.7, "r²SCAN-D4": 98.7, "LC-ωPBE-D3(BJ)": 117.2, "ωB97M-V in C-PCM": 104.1}}, "net_reaction": {"about": "That bond's reaction with the neutral reagent, between separate molecules in the continuum with no explicit water, each at 1 mol/L but for water, which is pure. Against eight measured equilibria, ωB97M-V's net reactions are 28 kJ/mol (109%) too favourable for the four in which HF replaces a borate's OH, and 6 (47%) off on average for the rest.", "smiles": "O + [GeH3][GeH2][GeH3] >> [H][H] + [OH][GeH]([GeH3])[GeH3]", "free_energy_at_25_C_kJ_per_mol": {"ωB97M-V": 6.4, "PBE0-D3(BJ)": 11.6, "r²SCAN-D4": 1.1, "LC-ωPBE-D3(BJ)": 10.6, "CCSD(T)": 9.6, "ωB97M-V in C-PCM": 5.1}, "energy_without_thermal_terms_by_ωB97M-V_kJ_per_mol": 19.8}, "other_saddles_or_held_points": {"about": "These are the structures' own B3LYP-D4 energies, with no thermal terms, above the reactants' complex. None is on the paths above.", "list": [{"between": ["the reactants' complex", "an adduct"], "is_a_saddle": true, "energy_kJ_per_mol": 54.3, "changing_bonds_ang": ["Ge–O 2.34"]}, {"between": ["intermediate 1", "an adduct"], "is_a_saddle": true, "energy_kJ_per_mol": 95.7, "changing_bonds_ang": ["Ge–H 2.21"]}]}, "starts_in_the_search": 9622, "series": ["Ge–H, with H or GeH₃ on the centre, in which what changes is the number of GeH₃ groups on the centre", "MH–H with two M′H₃ groups, in which what changes is the elements M and M′", "GeH(GeH₃)₂–H with each etchant"], "structures_ang": {"the separate cluster": ["Ge 0.078 -1.775 1.013", "Ge -0.942 0.286 0.205", "Ge 0.616 1.564 -1.163", "H 1.325 -1.458 1.865", "H -0.905 -2.591 1.881", "H 0.518 -2.656 -0.175", "H -2.202 -0.053 -0.624", "H -1.400 1.145 1.406", "H -0.028 2.865 -1.689", "H 1.074 0.728 -2.376", "H 1.867 1.945 -0.344"], "the reactants' complex": ["Ge 0.909 -2.325 0.364", "Ge 1.268 0.077 0.543", "Ge -0.653 1.161 1.575", "H 1.545 0.677 -0.852", "O -1.481 -0.277 -2.319", "O -0.921 2.180 -1.991", "H -0.418 -2.624 -0.364", "H 0.835 -2.958 1.770", "H 2.051 -3.015 -0.413", "H 2.523 0.338 1.409", "H -0.559 2.699 1.481", "H -1.966 0.709 0.907", "H -0.722 0.779 3.070", "H -0.065 2.205 -1.541", "H -1.213 -0.784 -1.539", "H -1.132 1.159 -2.097"], "held point 1": ["Ge -0.450 -0.002 1.899", "Ge 0.068 0.974 -0.282", "Ge 2.130 0.165 -1.314", "H -0.373 -2.045 -0.867", "O 0.262 2.804 -0.023", "O -2.828 -1.903 -0.697", "H -0.313 1.091 2.986", "H 0.526 -1.143 2.244", "H -1.890 -0.552 1.956", "H -1.133 0.977 -1.247", "H 1.892 -0.356 -2.745", "H 3.148 1.329 -1.393", "H 2.763 -0.962 -0.474", "H -2.975 -1.417 0.129", "H 0.987 2.992 0.594", "H -1.811 -1.952 -0.765"], "intermediate 1": ["Ge -2.365 0.046 0.216", "Ge -0.355 1.116 -0.675", "Ge 1.411 1.361 0.995", "H 2.015 -1.363 -1.297", "O 0.259 0.138 -2.086", "O 0.688 -2.694 0.329", "H -2.003 -1.242 0.986", "H -3.338 -0.337 -0.920", "H -3.103 0.989 1.191", "H -0.717 2.486 -1.299", "H 1.036 2.498 1.972", "H 2.759 1.719 0.336", "H 1.589 0.069 1.815", "H 0.987 -0.505 -1.769", "H 1.219 -2.139 -0.331", "H -0.082 -2.142 0.537"], "saddle 1": ["Ge -0.166 1.556 1.507", "Ge -1.308 -0.196 0.232", "Ge -0.119 -2.324 0.463", "H 0.127 1.783 -2.058", "O -1.439 0.261 -1.497", "O 2.198 0.319 -1.673", "H 1.350 1.584 1.220", "H -0.732 2.960 1.195", "H -0.342 1.309 3.024", "H -2.752 -0.359 0.787", "H -0.757 -3.441 -0.395", "H -0.095 -2.811 1.930", "H 1.351 -2.176 0.003", "H -0.591 1.079 -1.797", "H 1.387 0.875 -1.812", "H 1.887 -0.420 -1.127"], "the products' complex": ["Ge 2.083 0.270 0.892", "Ge -0.281 -0.338 1.176", "Ge -0.770 -2.200 -0.352", "H -2.055 0.563 -1.862", "O -1.333 1.049 0.889", "O -0.170 2.964 -0.390", "H 2.540 1.370 1.880", "H 3.027 -0.941 1.093", "H 2.346 0.813 -0.534", "H -0.464 -0.873 2.633", "H -0.254 -1.918 -1.783", "H -2.288 -2.479 -0.470", "H -0.101 -3.518 0.112", "H -2.268 0.485 -2.589", "H 0.608 2.568 -0.808", "H -0.618 2.185 0.111"], "saddle 2": ["Ge -0.515 -1.343 -1.978", "Ge -0.977 0.149 -0.107", "Ge 0.792 1.728 0.464", "H 0.725 -1.295 0.664", "O -2.423 1.220 -0.669", "O 1.431 -1.296 2.834", "H -0.813 -2.813 -1.618", "H 0.966 -1.238 -2.397", "H -1.383 -0.971 -3.206", "H -1.679 -0.507 1.097", "H 1.035 1.781 1.988", "H 0.416 3.154 -0.005", "H 2.116 1.334 -0.222", "H -2.183 1.736 -1.453", "H 1.467 -0.346 3.023", "H 1.024 -1.292 1.584"]}, "run_times": ["search by a learned potential (OrbMol-v2) plus a model of solvation, 3 runs (11 to 16 atoms): 18 to 769 s each on 16 vCPUs (AMD EPYC).", "convergence of saddles, with the descents to their ends, by B3LYP-D4 in C-PCM water, in PySCF, 6 runs (16 atoms): 351 to 570 s each on 8 vCPUs (AMD EPYC).", "relaxation of the lowest candidates by B3LYP-D4 in C-PCM water, in PySCF, 3 runs (16 atoms): 254 to 284 s each on 8 vCPUs (AMD EPYC, Intel Xeon).", "vibrations by B3LYP-D4 in C-PCM water, in PySCF, 7 runs (12 to 16 atoms): 183 to 268 s each on 16 vCPUs (AMD EPYC, Intel Xeon).", "def2-TZVPD single points in PySCF, in four functionals in SMD water, and in ωB97M-V also in C-PCM and a vacuum, 13 runs (2 to 16 atoms): 5 to 284 s each on 4 vCPUs (AMD EPYC, Intel Xeon).", "relaxation of the lowest candidates by B3LYP-D4 in C-PCM water, in PySCF, 5 runs (2 to 12 atoms): 12 to 58 s each on 4 vCPUs (AMD EPYC).", "vibrations by B3LYP-D4 in C-PCM water, in PySCF, 4 runs (2 to 11 atoms): 4 to 227 s each on 4 vCPUs (AMD EPYC).", "search by a learned potential (OrbMol-v2) plus a model of solvation, 3 runs (2 to 5 atoms): 10 to 234 s each on 4 vCPUs (AMD EPYC)."]}